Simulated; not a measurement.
{"formula": "ScZr2TiCo2", "space_group": "Ibam", "property": "relaxed structure and formation energy", "method": {"name": "r²SCAN", "program": "dft", "known_error": "On alloys and other crystals with few anions or none in our tests, it missed measured formation enthalpies by 0.05 eV per atom and volumes by 1.5% on average. Its competing phases and elements may have used any of our builds. Put on one zero, their energies agreed within 0.13 meV per atom in nine of ten, but about one magnetic run in fifty ended in another state."}, "notes": ["A learned potential took the relaxation's first steps, and DFT finished it. No distortion of lower symmetry was looked for, except any that an order of spins or orbitals brings, so the crystal may be unstable against one.", "The hull is built from a list of measured and predicted phases of these elements, in the same method. Most of those were relaxed by a learned potential and then loosely by DFT, which in a few left the potential's cell as it was.", "In our tests the cohesive energies of 22 transition metals missed by 0.4 eV per atom on average, and a compound carries its elements' errors in proportion.", "The states at the Fermi level are averaged over about 0.1 eV.", "Our list of phases has no other structure of this formula, so none was compared.", "r²SCAN puts the magnetic metals Cr, Fe and Co too low in energy beside many of their compounds, so one that has been made can seem unstable, most of all where that element is among its competing phases. In our tests, the formation energies of CoSb, Co₂P, Zr₂Co, HfCo₂, FeGe, FeSi and Cr₃Si lay about 0.1 to 0.2 eV per atom above measured ones, but those of Pt's alloys with Cr or Fe (CrPt₃, FePt, FePt₃ and Fe₃Pt) lay about as far below."], "values": {"formation_energy_eV_per_atom": -0.103, "energy_above_hull_meV_per_atom": 157, "cohesive_energy_eV_per_atom": 5.03, "band_gap_eV": 0.0, "states_at_fermi_level_per_eV_per_atom": 0.92, "unenhanced_sommerfeld_coefficient_mJ_per_K2_per_mol_of_atoms": 2.18, "density_g_per_cm3": 6.15, "volume_Å3_per_atom": 17.7, "magnetic_order": "none", "dimensions_of_bonding": 3, "is_polar": false, "nearest_neighbours_Å": {"Zr–Co": 2.35, "Ti–Co": 2.45, "Sc–Co": 2.62}, "neighbours": {"Sc": "4 Co at 2.62 Å, 2 Sc at 2.96 Å, 2 Ti at 2.97 Å and 4 Zr at 3.18 Å [distorted cuboctahedron]", "Zr": "4 Co (1 at 2.35, 1 at 2.82 and 2 at 3.08 Å), 2 Ti at 3.04 Å, 2 Sc at 3.18 Å and 4 Zr at 3.31 Å", "Ti": "4 Co at 2.45 Å, 2 Ti at 2.96 Å, 2 Sc at 2.97 Å and 4 Zr at 3.04 Å [distorted cuboctahedron]", "Co": "4 Zr (1 at 2.35, 1 at 2.82 and 2 at 3.08 Å), 2 Ti at 2.45 Å and 2 Sc at 2.62 Å"}, "shortest_distances_of_other_pairs_Å": {"Co–Co": 3.91}, "lowest_mixture_of_other_formulas": [{"formula": "ScTi2Co3", "space_group": "P4/mmm", "share_of_atoms": 0.5, "formation_energy_eV_per_atom": -0.393, "structure_is_from": "OQMD"}, {"formula": "ScZr8", "space_group": "P6/mmm", "share_of_atoms": 0.328, "formation_energy_eV_per_atom": -0.02, "structure_is_by_analogy": true}, {"formula": "ScZrCo2", "space_group": "Fm-3m", "share_of_atoms": 0.167, "formation_energy_eV_per_atom": -0.344, "structure_is_from": "the Materials Project"}, {"formula": "Sc", "share_of_atoms": 0.005}], "energy_above_that_mixture_meV_per_atom": 157}, "structure": {"cell": {"a": 5.937, "b": 12.103, "c": 5.91}, "sites": [["Sc", "4a", 0, 0, 0.25], ["Zr", "8j", 0.2255, 0.3102, 0], ["Ti", "4b", 0.5, 0, 0.25], ["Co", "8j", 0.2261, 0.6172, 0]], "relaxed_in": "r²SCAN", "before_relaxation": {"source": "a calculated one from the Alexandria database", "space_group": "Ibam", "cell": {"a": 5.927, "b": 12.313, "c": 5.897}, "sites": [["Sc", "4a", 0, 0, 0.25], ["Zr", "8j", 0.2265, 0.3112, 0], ["Ti", "4b", 0.5, 0, 0.25], ["Co", "8j", 0.2268, 0.6171, 0]]}}, "notes_on_the_results": {"notes": ["The formation energy is relative to hcp Sc (ferromagnetic in r²SCAN, unlike the real metal; the moments lower that metal by about 40 meV per Sc atom), ω-Zr (lower in r²SCAN than its usual form), ω-Ti (lower in r²SCAN than its usual form) and ferromagnetic fcc Co (lower in r²SCAN than its usual form).", "No lower state came from starting with parallel or opposed spins."]}, "run_times": {"relaxation_and_ground_state": ["The learned potential PET-OMat, first guess at the structure, which DFT may not use (12 atoms): 10 s on 4 vCPUs (AMD EPYC).", "r²SCAN single point, 13 runs (12 atoms): from 13 s to 44 s (both of those: 144 k-points, spin-polarised, light settings) on 4 vCPUs, summing to 5.8 min.", "r²SCAN single point, 7 runs: from 9 s (12 atoms, 432 k-points) to 33 s (24 atoms, 72 k-points, spin-polarised, light settings) on 16 vCPUs, summing to 2.5 min.", "r²SCAN relaxation (12 atoms, 200 k-points, 8 steps): 23 s on 16 vCPUs (Intel Xeon).", "r²SCAN single point with band energies (12 atoms, 200 k-points, bands at 185 k-points): 30 s on 16 vCPUs (Intel Xeon).", "Together these used 77 vCPU-minutes."]}}